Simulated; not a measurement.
{"material": "A free film of polar orthorhombic (Pmn2₁) HfO2 with (101) faces, 6 layers of cations thick, at its crystal's own lattice, with 1 × (F⁻ added on the polarisation's positive face and O replaced by F on its negative one) in the cell", "series": ["A free film of polar orthorhombic (Pmn2₁) HfO2 with (101) faces, 6 layers of cations thick, at its crystal's own lattice. What changes is what cancels the polarisation's bound charge."], "method": "Plane-wave PAW DFT in VASP 6.6.1, with static nuclei and a 600 eV cutoff, on a neutral periodic film of Hf12O23F2 with 14 Å of vacuum and a dipole correction. It was cut from the crystal's r²SCAN+rVV10 structure (indexed on a cell of 3.406, 5.131 and 3.787 Å at 90.0°, 90.0° and 90.0°), with a face of 5.093 × 5.131 Å at 90.0°. Energies are on a 2×2 k-mesh that is shifted off Γ. Levels are on a 2×2 one with Γ, which can miss a band's edge, and so are HSE06's energies, as differences from r²SCAN+rVV10's. One-shot HSE06 is HSE06's energy and levels on r²SCAN+rVV10's orbitals, without self-consistency. There is no vibrational energy, substrate or electrode. The learned potential PET-MAD, with an electrostatic term of ours, relaxed 828 arrangements of a face on 1 cut of the crystal, with the inside held, and then 39 whole films. With its steps, r²SCAN+rVV10 relaxed 5 structures, and this is the lowest that keeps the phase. The others ended +0.00, -0.27, +0.32 and +0.32 eV from it. No larger cell was searched, and no other phase unless the film fell into it. Every atom was free, with no symmetry. The other functionals' values are single points on that structure and on its crystal's. By our own marks, a film keeps its phase if at most a twentieth of its middle layers' bonds break, as few are new, and as vectors they lie within 0.35 Å of the crystal's on average. A bond that moves by over 1.2 Å counts as broken.", "known_errors": ["We have no measured energy for this sort of ending.", "The crystals' ionisation energies in HSE06, one-shot or self-consistent, against 9 from photoemission on oxides and GaN: 7% off on average (our mark is 10%), and 3 are too large in size; the changes between them are 71% off (mark 50%), and 24 of 27 go the right way. This missed our marks.", "A search with twice the effort, from another seed, found a lower form, by over 0.02 J/m², in 3 of 34 films with an ending or moved ions that keep their phase. The largest gain was 0.09 J/m², or 8% of their mean surface energy.", "The records give the forms so found, but a film with no such start may have missed as much.", "In PBEsol, Quantum ESPRESSO's energies for each area differ from VASP's by 1.1% on average, in 82 of our bare films.", "On average over the 348 of our bare HfO2 films that had both, one-shot HSE06 differs from self-consistent HSE06 by 0.3% in the energy for each area, +0.05 eV (+0.6%) in the ionisation energy and +0.13 eV (+2.5%) in the gap.", "Another code, our DFT code, with its own PAW files, puts the polar, antipolar and tetragonal crystals' r²SCAN+rVV10 energies over the monoclinic's within 2.1 meV per cation of VASP's, and within 3.5%."], "doubts": ["Some of these results are doubtful; see the notes after them."], "thickness_at_the_crystal's_density_nm": 1.52, "r²SCAN+rVV10_phase": "Of the 42 bonds that its middle has as cut, it has broken 0, and it has made 0 new. As vectors they lie 0.10 Å from the crystal's. The coordination there is 6.7. So it keeps its phase. It is only metastable, as another film that was found lies 0.27 eV a cell (23 meV per cation) lower in r²SCAN+rVV10, at the same lattice. Of the 42 bonds that that one's middle has as cut, it has broken 3, and it has made 3 new. As vectors they lie 0.51 Å from the crystal's. The coordination there is 6.8. So it has left its phase, as it was cut. Of the compound's crystals that we calculated, each turned and strained to fit, the nearest to its middle is polar orthorhombic (Pca2₁), with the atoms a root-mean-square 0.06 Å off, and the next is rhombohedral (R3), at 0.29 Å.", "energies": {"about": "The film's energy over that of its crystal and the gases, for the area of its two faces, so it's their mean. The cell takes up 2 HF and gives off 1 H2O, as free molecules at 0 K.", "excess_energy_J_per_m2": {"r²SCAN+rVV10": 1.441, "r²SCAN": 1.22, "PBEsol": 1.177, "LDA": 1.319, "one-shot HSE06": 1.148, "HSE06": 1.145, "spread_as_percent_of_the_main_value": 21}, "the_compound's_usual_phase": "monoclinic (P2₁/c)", "the_film's_energy_over_that_phase's_crystal_and_the_gases_meV_per_cation": {"r²SCAN+rVV10": 501.6, "r²SCAN": 456.7, "PBEsol": 435.2, "LDA": 459.6, "one-shot HSE06": 448.4, "HSE06": 446.9}, "its_own_crystal's_part_of_that_meV_per_cation": {"r²SCAN+rVV10": 109.9, "r²SCAN": 125.0, "PBEsol": 115.1, "LDA": 101.0, "one-shot HSE06": 136.2, "HSE06": 135.6}, "energy_of_the_change_from_the_bare_film_eV": {"for": "each pair of charges", "r²SCAN+rVV10": -0.597, "r²SCAN": -0.274, "PBEsol": -0.323, "LDA": -0.943, "one-shot HSE06": 0.137, "HSE06": 0.136, "methods_agree_on_the_sign": "no"}}, "r²SCAN+rVV10_stress": {"about": "The film's stress beyond its crystal's, as the mean of its two faces. It's positive where a face would shrink, and x is along the cell's first axis.", "excess_stress_N_per_m": {"xx": -2.72, "yy": 4.35, "xy": -2.49}}, "r²SCAN+rVV10_polarisation": {"the_crystal's_bound_charge_by_formal_charges": "0.66 e on each face of the cell (41 μC/cm²), positive on the top", "opposite_charge_of_the_moved_ions_e": 1, "cations'_mean_shift_against_the_anions_along_x_y_and_the_normal_A": {"in_the_crystal": [0.233, 0.0, 0.21], "in_the_film's_middle": [0.258, 0.002, 0.294]}, "about_that_shift": "The film's is the crystal's, plus the mean change in each middle cation's offset from the centre of the 8 anions that are its nearest in the unstrained crystal.", "that_shift_in_the_middle_along_the_crystal's_as_percent_of_it": 124}, "levels_eV": {"the_top's_vacuum_over_the_bottom's": {"r²SCAN+rVV10": 0.0, "r²SCAN": 0.0, "PBEsol": -0.01, "LDA": -0.02, "HSE06": 0.09}, "about_the_edges": "Against the vacuum beside each face. The film's own edges are its last filled and first empty levels, wherever in the film they lie. The crystal's edges are those of the bulk, placed by the mean potential at the middle layers' cations, so they leave out surface states and confinement. The levels' k-mesh misses the crystal's lowest empty level, so its electron affinity and gap aren't given.", "the_film's_own_edges": {"r²SCAN+rVV10": {"top": {"ionisation_energy": 6.93, "electron_affinity": 3.26}, "bottom": {"ionisation_energy": 6.9, "electron_affinity": 3.23}, "gap": 3.67}, "one-shot HSE06": {"top": {"ionisation_energy": 7.71, "electron_affinity": 2.79}, "bottom": {"ionisation_energy": 7.69, "electron_affinity": 2.76}, "gap": 4.92}, "HSE06": {"top": {"ionisation_energy": 7.67, "electron_affinity": 2.95}, "bottom": {"ionisation_energy": 7.58, "electron_affinity": 2.86}, "gap": 4.72}}, "the_crystal's_edges": {"r²SCAN+rVV10": {"top": {"ionisation_energy": 7.23}, "bottom": {"ionisation_energy": 7.2}}, "one-shot HSE06": {"top": {"ionisation_energy": 7.98}, "bottom": {"ionisation_energy": 7.96}}, "HSE06": {"top": {"ionisation_energy": 8.0}, "bottom": {"ionisation_energy": 7.91}}}}, "r²SCAN+rVV10_structure": {"about": "Coordinations are Hoppe's effective ones, with their weighted bond lengths. An anion's charge is Bader's, with its hydrogens'. A face's anions are those down to 1.2 Å under its outer layer of cations.", "space_group_within_0.05_A": "P1", "its_cut_leaves_two_like_faces": false, "the_crystal": {"coordination": 6.7, "bond_A": 2.128, "bader_charge_e": 2.66, "anions": ["4 O on 3 cations at 2.09 Å, -1.31 e", "4 O on 4 cations at 2.19 Å, -1.34 e"]}, "layers_of_cations_from_the_top": {"coordination": [5.4, 6.8, 6.7, 6.8, 6.8, 5.8], "bond_A": [2.06, 2.134, 2.131, 2.132, 2.133, 2.086], "bader_charge_e": [2.63, 2.67, 2.66, 2.65, 2.65, 2.63]}, "spacings_between_them_A": [2.405, 2.518, 2.53, 2.544, 2.504], "their_changes_from_the_crystal's_percent": [-5.0, -0.6, -0.1, 0.4, -1.1], "each_face's_anions_and_any_foreign_ones_inside": {"top": ["1 F on 2 cations at 2.22 Å, -0.78 e", "2 O on 2 cations at 1.97 Å, -1.26 e", "1 O on 4 cations at 2.20 Å, -1.36 e"], "bottom": ["1 F on 2 cations at 2.13 Å, -0.76 e", "1 O on 2 cations at 1.98 Å, -1.20 e", "2 O on 3 cations at 2.16 Å, -1.35 e"]}, "cell_A": [[5.093, 0.0, 0.0], [0.0, 5.131, 0.0], [0.0, 0.0, 29.0]], "fractional_positions": {"F": "0.3678 0.5494 0.7590; 0.1792 0.4579 0.2410", "O": "0.7588 0.9092 0.7343; 0.2332 0.1116 0.7253; 0.8787 0.4584 0.6803; 0.3802 0.5446 0.6730; 0.5275 0.0856 0.6507; 0.0223 0.9055 0.6496; 0.8890 0.4428 0.5888; 0.3910 0.5472 0.5861; 0.2711 0.0715 0.5706; 0.7714 0.9194 0.5697; 0.8244 0.5426 0.5006; 0.3246 0.4432 0.4993; 0.2228 0.9226 0.4841; 0.7223 0.0644 0.4841; 0.7634 0.4447 0.4134; 0.2635 0.5456 0.4122; 0.6593 0.9236 0.3964; 0.1563 0.0657 0.3962; 0.6933 0.5325 0.3301; 0.1963 0.4523 0.3269; 0.5847 0.0581 0.3058; 0.0813 0.9215 0.3028; 0.6751 0.5140 0.2442", "Hf": "0.5877 0.2394 0.7155; 0.1095 0.7590 0.7152; 0.1671 0.2649 0.6331; 0.6691 0.7252 0.6318; 0.6009 0.2551 0.5457; 0.1031 0.7352 0.5455; 0.0417 0.2606 0.4584; 0.5449 0.7269 0.4583; 0.4810 0.2542 0.3715; 0.9856 0.7363 0.3698; 0.4281 0.6999 0.2844; 0.9004 0.2914 0.2841"}}, "notes_on_the_results": {"doubts": ["By formal charges, the crystal's polarisation and any moved ions leave over 11 μC/cm² on each face. So its energy and stress include those of the field and the changed polarisation throughout it, and aren't its faces' own.", "No barrier towards the lower film was calculated, so this one may only rest on a shoulder on the way there.", "The bare film leaves this phase, so the energy of the change from it includes that, and is only rough. "]}, "run_times": ["a search of the faces with the learned potential PET-MAD, 5 runs (36 to 37 atoms): 159 to 720 s each on 16 vCPUs (AMD EPYC, Intel Xeon).", "relaxations with the learned potential PET-MAD (37 atoms): 31 s on 8 vCPUs (AMD EPYC).", "a film's PBEsol single point in Quantum ESPRESSO (36 atoms): 376 s on 16 vCPUs (AMD EPYC).", "a crystal's PBEsol single point in Quantum ESPRESSO (12 atoms): 62 s on 8 vCPUs (Intel Xeon)."]}